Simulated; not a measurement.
{"material": "In₀.₁₈₇₅Ga₀.₈₁₂₅N/In₀.₁₈₇₅Al₀.₈₁₂₅N on GaN(0001)", "family": "junctions of wurtzite nitrides and oxides", "design": {"substrate": "GaN", "face": "0001", "first": "In0.1875Ga0.8125N", "second": "In0.1875Al0.8125N"}, "junction": "In₀.₁₈₇₅Ga₀.₈₁₂₅N/In₀.₁₈₇₅Al₀.₈₁₂₅N on GaN(0001)", "substrate": "GaN", "face": "0001", "method": "VASP 6.6.1, with our DFT code for larger cells. Each layer is strained to the substrate's lattice and relaxed in r²SCAN+rVV10. Its band edges are HSE06's, plus the shift that spin–orbit coupling gives the valence edge in r²SCAN. In the first layer, the runs without and with the coupling were repeated with a tighter solver, and the shift is from those. A superlattice of the two, relaxed in r²SCAN, lines them up. An alloy's conduction edge is the centre of its lowest unfolded valley. For both layers, our DFT code then relaxed the small cell and several random ones of 256 atoms in r²SCAN+rVV10, under the same strain, and calculated their levels in HSE06. The random cells' mean edges take the place of the small cell's. They are lined up with that cell by the mean potential at their atoms. The two programs' energies are matched at the small cell's highest filled and lowest empty levels, and our DFT code's unfolded weights are scaled to match VASP's in the small cell. The superlattice, the spin–orbit shift and the structures that are shown are the small cell's.", "check_against_measurements": {"summary": "Against ten measured wurtzite junctions, all with GaN or ZnO as one side, changes in the barrier for holes were worse than predicting none. That comes from ScAlN on GaN, which missed a second-hand value (Jin et al., 2020, as quoted by Lonergan et al., 2026) by 0.79 eV. Our DFT code gives the same barrier within 0.01, and the cause is unchecked. Scandium was left out of these rules after that was seen. The other nine missed by 0.07 on average, where their measured barriers average only 0.11 and none is over 0.25, so they miss the bar too. Of four barriers for electrons, two came out at about half the measured value, and one at over twice it. Larger barriers are unchecked, and the gaps weren't scored.", "properties": {"barrier for electrons": {"bar": "missed, with only four measured junctions against the six needed, which were 0.18 eV off on barriers that average 0.33", "least_change_taken_as_resolved": "0.35 eV"}, "barrier for holes": {"bar": "missed, with an error in a change of 0.25 eV, or 0.09 without one junction with scandium, where predicting no change has 0.17 and the bar is half of that", "least_change_taken_as_resolved": "0.35 eV"}}, "failed": {"barrier for holes, counting one junction with scandium, which was then left out of the family": "an error in a change of 0.25 eV, against a bar of 0.09 and 0.17 for predicting no change"}}, "limits": "The atoms are at rest and the interfaces abrupt. Each layer is taken as coherent and uniform, whether or not it could be grown so. This method's gaps are mostly too small, by up to about 0.3 eV in cubic III–V compounds, 0.5 in cubic II–VI ones and 0.9 in ZnO, so it can close a narrow gap that is really open. On this polar face the layers' polarisation gives them fields. The barriers are the steps at the interfaces, without those. In both layers, the small cell lines indium up in a chain, which tends to lift and split its top valence levels. That is why the edges are from larger cells. The splitting and the structures that are shown, the superlattice's too, have the chain, and aren't the random alloy's. The random cells' standard errors are only from the scatter between them, and their edges aren't known to have converged with their size. In the second layer, the highest level of some random cells is a tail state with little of Γ's weight, and their band itself lies lower. The line-up is the mean over two cuts of the alloy's cell, of which the first is shown. The check against measurements was made without the larger cells or the tighter solver, so it doesn't test those steps.", "definition": "A barrier is the step in energy that a carrier meets in passing from the first layer into the second, as the mean of the superlattice's two interfaces. For electrons it is the second layer's conduction edge less the first's, and for holes the first layer's valence edge less the second's.", "barriers_eV": {"HSE06": {"electrons": 0.83, "holes": 0.559}, "HSE06 with spin–orbit coupling": {"electrons": 0.83, "holes": 0.56}}, "alignment_as_calculated": "of type I, with both carriers in the first layer", "fields_along_0001_in_the_superlattices_layers_MV_per_cm": [-3.5, 4.9], "first_layer": {"material": "In0.1875Ga0.8125N", "cell": "one special quasirandom structure of 32 atoms, and 6 random cells of 256 for its edges", "unstrained_a_by_Vegards_law_A": 3.25, "mean_strain_in_plane_percent": -2.09, "strain_along_growth_axis_percent": 1.33, "mean_tensile_stress_in_plane_GPa": -8.6, "mean_bond_lengths_A": {"Ga–N": 1.942, "In–N": 2.092}, "band_gap_eV": {"HSE06": 2.516, "HSE06 with spin–orbit coupling": 2.517}, "standard_errors_of_the_random_cells_mean_eV": {"valence_edge": 0.007, "conduction_edge": 0.005, "gap": 0.012}, "small_cells_HSE06_valleys_above_its_own_conduction_edge_eV": {"Γ": [0.0], "U": [2.42, 2.39, 2.42], "K": [3.28], "M": [3.66, 3.71, 3.66]}, "small_cells_r2SCAN_splitting_of_top_two_valence_bands_by_strain_and_its_low_symmetry_eV": 0.085, "small_cells_own_highest_level_above_the_valence_edge_eV": 0.098, "structure_before_relaxing": {"cell_A": [[6.364, 0.0, 0.0], [-3.182, 5.511, 0.0], [0.0, 0.0, 10.697]], "symbols": ["In", "N", "Ga", "N", "Ga", "N", "Ga", "N", "Ga", "N", "Ga", "N", "Ga", "N", "Ga", "N", "In", "N", "Ga", "N", "Ga", "N", "Ga", "N", "Ga", "N", "In", "N", "Ga", "N", "Ga", "N"], "positions_A": [[0.0, 1.837, 1.337], [0.0, 1.837, 3.343], [1.591, 0.919, 4.011], [1.591, 0.919, 0.669], [0.0, 1.837, 6.686], [0.0, 1.837, 8.691], [1.591, 0.919, 9.36], [1.591, 0.919, 6.017], [-1.591, 4.593, 1.337], [-1.591, 4.593, 3.343], [0.0, 3.674, 4.011], [0.0, 3.674, 0.669], [-1.591, 4.593, 6.686], [-1.591, 4.593, 8.691], [0.0, 3.674, 9.36], [0.0, 3.674, 6.017], [3.182, 1.837, 1.337], [3.182, 1.837, 3.343], [4.773, 0.919, 4.011], [4.773, 0.919, 0.669], [3.182, 1.837, 6.686], [3.182, 1.837, 8.691], [4.773, 0.919, 9.36], [4.773, 0.919, 6.017], [1.591, 4.593, 1.337], [1.591, 4.593, 3.343], [3.182, 3.674, 4.011], [3.182, 3.674, 0.669], [1.591, 4.593, 6.686], [1.591, 4.593, 8.691], [3.182, 3.674, 9.36], [3.182, 3.674, 6.017]]}, "structure_after_relaxing": {"cell_A": [[6.364, 0.0, 0.0], [-3.182, 5.511, 0.0], [0.0, 0.0, 10.703]], "symbols": ["In", "N", "Ga", "N", "Ga", "N", "Ga", "N", "Ga", "N", "Ga", "N", "Ga", "N", "Ga", "N", "In", "N", "Ga", "N", "Ga", "N", "Ga", "N", "Ga", "N", "In", "N", "Ga", "N", "Ga", "N"], "positions_A": [[0.0, 1.831, 1.398], [0.0, 1.836, 3.53], [1.601, 0.894, 4.103], [1.576, 0.82, 0.508], [0.0, 1.843, 6.684], [0.0, 1.848, 8.648], [1.583, 0.909, 9.303], [1.594, 0.901, 6.061], [-1.578, 4.608, 1.277], [-1.497, 4.659, 3.253], [-0.0, 3.713, 4.037], [0.0, 3.76, 0.583], [-1.575, 4.587, 6.746], [-1.583, 4.582, 8.679], [-0.0, 3.677, 9.344], [-0.0, 3.688, 6.012], [3.182, 1.819, 1.348], [3.182, 1.734, 3.46], [4.763, 0.894, 4.103], [4.788, 0.82, 0.508], [3.182, 1.821, 6.741], [3.182, 1.839, 8.692], [4.781, 0.909, 9.303], [4.77, 0.901, 6.061], [1.578, 4.608, 1.277], [1.497, 4.659, 3.253], [3.182, 3.716, 4.077], [3.182, 3.776, 0.601], [1.575, 4.587, 6.746], [1.583, 4.582, 8.679], [3.182, 3.687, 9.339], [3.182, 3.674, 6.189]]}}, "second_layer": {"material": "In0.1875Al0.8125N", "cell": "one special quasirandom structure of 32 atoms, and 12 random cells of 256 for its edges", "unstrained_a_by_Vegards_law_A": 3.184, "mean_strain_in_plane_percent": -0.06, "strain_along_growth_axis_percent": 0.4, "mean_tensile_stress_in_plane_GPa": 0.3, "mean_bond_lengths_A": {"Al–N": 1.908, "In–N": 2.101}, "band_gap_eV": {"HSE06": 3.904, "HSE06 with spin–orbit coupling": 3.908}, "standard_errors_of_the_random_cells_mean_eV": {"valence_edge": 0.02, "conduction_edge": 0.005, "gap": 0.024}, "small_cells_HSE06_valleys_above_its_own_conduction_edge_eV": {"Γ": [0.0], "U": [1.66, 1.71, 1.66], "K": [2.11], "M": [2.46, 2.54, 2.46]}, "small_cells_r2SCAN_splitting_of_top_two_valence_bands_by_strain_and_its_low_symmetry_eV": 0.318, "small_cells_own_highest_level_above_the_valence_edge_eV": 0.244, "structure_before_relaxing": {"cell_A": [[6.364, 0.0, 0.0], [-3.182, 5.511, 0.0], [0.0, 0.0, 10.224]], "symbols": ["In", "N", "Al", "N", "Al", "N", "Al", "N", "Al", "N", "Al", "N", "Al", "N", "Al", "N", "In", "N", "Al", "N", "Al", "N", "Al", "N", "Al", "N", "In", "N", "Al", "N", "Al", "N"], "positions_A": [[0.0, 1.837, 1.278], [0.0, 1.837, 3.195], [1.591, 0.919, 3.834], [1.591, 0.919, 0.639], [0.0, 1.837, 6.39], [0.0, 1.837, 8.307], [1.591, 0.919, 8.946], [1.591, 0.919, 5.751], [-1.591, 4.593, 1.278], [-1.591, 4.593, 3.195], [0.0, 3.674, 3.834], [0.0, 3.674, 0.639], [-1.591, 4.593, 6.39], [-1.591, 4.593, 8.307], [0.0, 3.674, 8.946], [0.0, 3.674, 5.751], [3.182, 1.837, 1.278], [3.182, 1.837, 3.195], [4.773, 0.919, 3.834], [4.773, 0.919, 0.639], [3.182, 1.837, 6.39], [3.182, 1.837, 8.307], [4.773, 0.919, 8.946], [4.773, 0.919, 5.751], [1.591, 4.593, 1.278], [1.591, 4.593, 3.195], [3.182, 3.674, 3.834], [3.182, 3.674, 0.639], [1.591, 4.593, 6.39], [1.591, 4.593, 8.307], [3.182, 3.674, 8.946], [3.182, 3.674, 5.751]]}, "structure_after_relaxing": {"cell_A": [[6.364, 0.0, 0.0], [-3.182, 5.511, 0.0], [0.0, 0.0, 10.261]], "symbols": ["In", "N", "Al", "N", "Al", "N", "Al", "N", "Al", "N", "Al", "N", "Al", "N", "Al", "N", "In", "N", "Al", "N", "Al", "N", "Al", "N", "Al", "N", "In", "N", "Al", "N", "Al", "N"], "positions_A": [[-0.0, 1.834, 1.306], [-0.0, 1.836, 3.461], [1.603, 0.891, 3.937], [1.574, 0.777, 0.466], [-0.0, 1.843, 6.389], [-0.0, 1.852, 8.305], [1.583, 0.904, 8.876], [1.594, 0.895, 5.847], [-1.572, 4.61, 1.198], [-1.461, 4.681, 3.131], [0.0, 3.717, 3.866], [0.0, 3.8, 0.558], [-1.576, 4.587, 6.458], [-1.58, 4.581, 8.331], [0.0, 3.685, 8.922], [-0.0, 3.694, 5.791], [3.182, 1.816, 1.251], [3.182, 1.692, 3.383], [4.761, 0.891, 3.937], [4.79, 0.777, 0.466], [3.182, 1.82, 6.452], [3.182, 1.837, 8.354], [4.781, 0.904, 8.876], [4.77, 0.895, 5.847], [1.572, 4.61, 1.198], [1.461, 4.681, 3.131], [3.182, 3.719, 3.877], [3.182, 3.816, 0.589], [1.576, 4.587, 6.458], [1.58, 4.581, 8.331], [3.182, 3.694, 8.915], [3.182, 3.674, 6.004]]}}, "superlattice_before_relaxing": {"cell_A": [[6.364, 0.0, 0.0], [-3.182, 5.511, 0.0], [0.0, 0.0, 31.445]], "symbols": ["In", "N", "Ga", "N", "Ga", "N", "Ga", "N", "Ga", "N", "Ga", "N", "Ga", "N", "Ga", "N", "In", "N", "Ga", "N", "Ga", "N", "Ga", "N", "Ga", "N", "In", "N", "Ga", "N", "Ga", "N", "In", "N", "Ga", "N", "Ga", "N", "Ga", "N", "In", "N", "Ga", "N", "Ga", "N", "In", "N", "In", "N", "Al", "N", "Al", "N", "Al", "N", "Al", "N", "Al", "N", "Al", "N", "Al", "N", "In", "N", "Al", "N", "Al", "N", "Al", "N", "Al", "N", "In", "N", "Al", "N", "Al", "N", "In", "N", "Al", "N", "Al", "N", "Al", "N", "In", "N", "Al", "N", "Al", "N", "In", "N"], "positions_A": [[0.0, 1.831, 1.398], [0.0, 1.836, 3.53], [1.601, 0.894, 4.103], [1.576, 0.82, 0.508], [0.0, 1.843, 6.684], [0.0, 1.848, 8.648], [1.583, 0.909, 9.303], [1.594, 0.901, 6.061], [-1.578, 4.608, 1.277], [-1.497, 4.659, 3.253], [-0.0, 3.713, 4.037], [0.0, 3.76, 0.583], [-1.575, 4.587, 6.746], [-1.583, 4.582, 8.679], [-0.0, 3.677, 9.344], [0.0, 3.688, 6.012], [3.182, 1.819, 1.348], [3.182, 1.734, 3.46], [4.763, 0.894, 4.103], [4.788, 0.82, 0.508], [3.182, 1.821, 6.741], [3.182, 1.839, 8.692], [4.781, 0.909, 9.303], [4.77, 0.901, 6.061], [1.578, 4.608, 1.277], [1.497, 4.659, 3.253], [3.182, 3.716, 4.077], [3.182, 3.776, 0.601], [1.575, 4.587, 6.746], [1.583, 4.582, 8.679], [3.182, 3.687, 9.339], [3.182, 3.674, 6.189], [0.0, 1.831, 12.101], [0.0, 1.836, 14.233], [1.601, 0.894, 14.806], [1.576, 0.82, 11.211], [-1.578, 4.608, 11.979], [-1.497, 4.659, 13.956], [-0.0, 3.713, 14.74], [0.0, 3.76, 11.286], [3.182, 1.819, 12.05], [3.182, 1.734, 14.162], [4.763, 0.894, 14.806], [4.788, 0.82, 11.211], [1.578, 4.608, 11.979], [1.497, 4.659, 13.956], [3.182, 3.716, 14.78], [3.182, 3.776, 11.304], [-0.0, 1.834, 17.36], [-0.0, 1.836, 19.515], [1.603, 0.891, 19.991], [1.574, 0.777, 16.52], [0.0, 1.843, 22.443], [-0.0, 1.852, 24.359], [1.583, 0.904, 24.93], [1.594, 0.895, 21.901], [-1.572, 4.61, 17.252], [-1.461, 4.681, 19.185], [-0.0, 3.717, 19.92], [0.0, 3.8, 16.612], [-1.576, 4.587, 22.512], [-1.58, 4.581, 24.385], [0.0, 3.685, 24.976], [0.0, 3.694, 21.845], [3.182, 1.816, 17.305], [3.182, 1.692, 19.437], [4.761, 0.891, 19.991], [4.79, 0.777, 16.52], [3.182, 1.82, 22.506], [3.182, 1.837, 24.408], [4.781, 0.904, 24.93], [4.77, 0.895, 21.901], [1.572, 4.61, 17.252], [1.461, 4.681, 19.185], [3.182, 3.719, 19.931], [3.182, 3.816, 16.643], [1.576, 4.587, 22.512], [1.58, 4.581, 24.385], [3.182, 3.694, 24.969], [3.182, 3.674, 22.058], [-0.0, 1.834, 27.621], [-0.0, 1.836, 29.776], [1.603, 0.891, 30.251], [1.574, 0.777, 26.781], [-1.572, 4.61, 27.513], [-1.461, 4.681, 29.446], [-0.0, 3.717, 30.181], [0.0, 3.8, 26.872], [3.182, 1.816, 27.566], [3.182, 1.692, 29.698], [4.761, 0.891, 30.251], [4.79, 0.777, 26.781], [1.572, 4.61, 27.513], [1.461, 4.681, 29.446], [3.182, 3.719, 30.192], [3.182, 3.816, 26.904]]}, "superlattice_after_relaxing": {"cell_A": [[6.364, 0.0, 0.0], [-3.182, 5.511, 0.0], [0.0, 0.0, 31.445]], "symbols": ["In", "N", "Ga", "N", "Ga", "N", "Ga", "N", "Ga", "N", "Ga", "N", "Ga", "N", "Ga", "N", "In", "N", "Ga", "N", "Ga", "N", "Ga", "N", "Ga", "N", "In", "N", "Ga", "N", "Ga", "N", "In", "N", "Ga", "N", "Ga", "N", "Ga", "N", "In", "N", "Ga", "N", "Ga", "N", "In", "N", "In", "N", "Al", "N", "Al", "N", "Al", "N", "Al", "N", "Al", "N", "Al", "N", "Al", "N", "In", "N", "Al", "N", "Al", "N", "Al", "N", "Al", "N", "In", "N", "Al", "N", "Al", "N", "In", "N", "Al", "N", "Al", "N", "Al", "N", "In", "N", "Al", "N", "Al", "N", "In", "N"], "positions_A": [[0.0, 1.832, 1.379], [0.0, 1.829, 3.532], [1.596, 0.895, 4.131], [1.57, 0.765, 0.548], [-0.0, 1.839, 6.696], [-0.0, 1.849, 8.649], [1.586, 0.912, 9.277], [1.59, 0.903, 6.081], [-1.551, 4.593, 1.387], [-1.477, 4.654, 3.335], [0.0, 3.69, 4.089], [-0.0, 3.775, 0.577], [-1.579, 4.586, 6.737], [-1.584, 4.589, 8.664], [-0.0, 3.683, 9.304], [-0.0, 3.678, 6.045], [3.182, 1.745, 1.398], [3.182, 1.717, 3.506], [4.768, 0.895, 4.131], [4.794, 0.765, 0.548], [3.182, 1.823, 6.732], [3.182, 1.841, 8.68], [4.778, 0.912, 9.277], [4.774, 0.903, 6.081], [1.551, 4.593, 1.387], [1.477, 4.654, 3.335], [3.182, 3.704, 4.073], [3.182, 3.754, 0.877], [1.579, 4.586, 6.737], [1.584, 4.589, 8.664], [3.182, 3.69, 9.299], [3.182, 3.673, 6.19], [-0.0, 1.85, 12.03], [-0.0, 1.865, 14.162], [1.595, 0.889, 14.671], [1.582, 0.83, 11.183], [-1.58, 4.61, 11.912], [-1.504, 4.651, 13.872], [-0.0, 3.741, 14.663], [-0.0, 3.774, 11.235], [3.182, 1.841, 12.001], [3.182, 1.773, 14.119], [4.769, 0.889, 14.671], [4.782, 0.83, 11.183], [1.58, 4.609, 11.913], [1.504, 4.651, 13.872], [3.182, 3.754, 14.752], [3.182, 3.786, 11.252], [0.0, 1.835, 17.369], [-0.0, 1.839, 19.525], [1.601, 0.901, 20.034], [1.573, 0.737, 16.576], [-0.0, 1.846, 22.47], [0.0, 1.857, 24.358], [1.586, 0.909, 24.921], [1.59, 0.903, 21.919], [-1.555, 4.604, 17.366], [-1.445, 4.689, 19.255], [-0.0, 3.711, 19.978], [-0.0, 3.818, 16.646], [-1.579, 4.591, 22.52], [-1.58, 4.589, 24.373], [0.0, 3.694, 24.96], [-0.0, 3.692, 21.871], [3.182, 1.768, 17.372], [3.182, 1.692, 19.484], [4.763, 0.901, 20.034], [4.792, 0.737, 16.576], [3.182, 1.827, 22.515], [3.182, 1.844, 24.395], [4.778, 0.909, 24.921], [4.774, 0.903, 21.919], [1.555, 4.604, 17.365], [1.444, 4.689, 19.255], [3.182, 3.723, 19.95], [3.182, 3.811, 16.897], [1.579, 4.591, 22.52], [1.58, 4.589, 24.373], [3.182, 3.701, 24.954], [3.182, 3.679, 22.062], [0.0, 1.848, 27.57], [0.0, 1.848, 29.704], [1.596, 0.876, 30.148], [1.58, 0.785, 26.756], [-1.575, 4.612, 27.47], [-1.471, 4.664, 29.374], [0.0, 3.729, 30.112], [0.0, 3.811, 26.83], [3.182, 1.836, 27.538], [3.182, 1.71, 29.654], [4.769, 0.876, 30.148], [4.784, 0.785, 26.756], [1.575, 4.612, 27.47], [1.471, 4.664, 29.374], [3.182, 3.735, 30.196], [3.182, 3.825, 26.856]]}, "run_times": ["r²SCAN+rVV10 relaxation of the 32-atom cell in our DFT code, 2 runs (32 atoms): 11 to 26 s each on 16 vCPUs (AMD EPYC).", "HSE06 levels of the 32-atom cell in our DFT code, 2 runs (32 atoms): 21 to 38 s each on 16 vCPUs (AMD EPYC).", "r²SCAN+rVV10 relaxation of a random cell of 256 atoms in our DFT code, 18 runs (256 atoms): 112 to 418 s each on 32 vCPUs (AMD EPYC, Intel Xeon).", "HSE06 levels of a random cell of 256 atoms in our DFT code, 18 runs (256 atoms): 11 to 21 s each on one H200."]}